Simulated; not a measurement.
{"formula": "Ti12In3Al", "space_group": "P4/mmm", "property": "a calculation that gave no result", "of": {"calculation": "the spins' linear response", "settings": {"transition": "Curie", "functional": "r2SCAN"}}, "method": {"name": "the spins' linear response, for the crystal as relaxed in r²SCAN", "program": "dft"}, "notes": ["The remaining notes are on the crystal's structure and ground state.", "r²SCAN can give a metal moments that are too large, or that the real one lacks, and can choose the wrong order."], "structure": {"cell": {"a": 4.202, "c": 16.554}, "sites": [["Ti", "1a", 0, 0, 0], ["Ti", "1b", 0, 0, 0.5], ["Ti", "2g", 0, 0, 0.2566], ["Ti", "4i", 0, 0.5, 0.1279], ["Ti", "4i", 0, 0.5, 0.3828], ["In", "1c", 0.5, 0.5, 0], ["In", "2h", 0.5, 0.5, 0.2548], ["Al", "1d", 0.5, 0.5, 0.5]], "relaxed_in": "r²SCAN", "starting_structure": "a calculated one from the Alexandria database"}, "ground_state": {"method": "r²SCAN", "program": "dft", "energy_above_hull_meV_per_atom": 19, "magnetic_order": "ferromagnetic"}, "notes_on_the_results": {"notes": ["The calculation in r²SCAN gave no ordering temperature. The order doesn't hold on the finer mesh, since some of its spins turn over, so there are no values."]}, "run_times": {"this_calculation": ["r²SCAN single point (16 atoms, 50 k-points, spin-polarised, light settings): 23 s on 4 vCPUs (Intel Xeon).", "r²SCAN single point with exchange couplings (16 atoms, 288 k-points, spin-polarised): 2.1 h on 16 vCPUs (Intel Xeon).", "Together these used 34 vCPU-hours."]}}